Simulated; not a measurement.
{"formula": "La4FeSb2S10", "space_group": "Pbcm", "property": "relaxed structure and ground state", "method": {"name": "r²SCAN+rVV10", "program": "dft", "spin_orbit_shift_from": {"band gap": "r²SCAN+rVV10+SOC", "formation energy": "r²SCAN+rVV10+SOC"}, "in_general": "The crystal is relaxed with density functional theory in a plane-wave PAW code, using r²SCAN+rVV10, with spin. That is r²SCAN, a meta-GGA functional, with the nonlocal rVV10 term for dispersion forces. DFT starts from a learned potential's guess (PET-MAD or PET-OMat) where that lies near the starting structure, and from the starting structure too where the guess goes far. A few collinear magnetic orders are tried wherever a moment survives, and the relaxation keeps the starting symmetry unless such an order lowers it. All this is at 0 K, for perfectly ordered crystals, without zero-point energy, spin–orbit coupling or a Hubbard U.", "caveats": ["The edges weren't searched for, so the gap with spin–orbit coupling may be narrower."]}, "caution": "Some of these results are doubtful; see the notes after them.", "structure": {"cell": {"a": 15.037, "b": 7.627, "c": 13.276}, "sites": [["La", "4c", 0.1244, 0.25, 0], ["La", "4c", 0.6259, 0.25, 0], ["La", "4d", 0.1904, 0.6183, 0.25], ["La", "4d", 0.4369, 0.3761, 0.25], ["Fe", "4c", 0.3774, 0.25, 0], ["Sb", "4d", 0.0362, 0.9545, 0.25], ["Sb", "4d", 0.284, 0.0469, 0.25], ["S", "4d", 0.1261, 0.2371, 0.25], ["S", "4d", 0.374, 0.7592, 0.25], ["S", "8e", 0.0439, 0.5765, 0.1041], ["S", "8e", 0.2081, 0.5875, 0.6044], ["S", "8e", 0.2909, 0.0776, 0.6012], ["S", "8e", 0.4636, 0.0858, 0.1044]], "relaxed_in": "r²SCAN+rVV10", "starting_structure": "a measured one from the Crystallography Open Database", "before_relaxation": {"space_group": "Pbcm", "cell": {"a": 15.066, "b": 7.59, "c": 13.341}, "sites": [["La", "4c", 0.1226, 0.25, 0], ["La", "4c", 0.627, 0.25, 0], ["La", "4d", 0.1897, 0.6206, 0.25], ["La", "4d", 0.4372, 0.377, 0.25], ["Fe", "4c", 0.3756, 0.25, 0], ["Sb", "4d", 0.0354, 0.9549, 0.25], ["Sb", "4d", 0.2842, 0.0488, 0.25], ["S", "4d", 0.125, 0.2397, 0.25], ["S", "4d", 0.3734, 0.7597, 0.25], ["S", "8e", 0.0436, 0.5775, 0.1047], ["S", "8e", 0.2082, 0.5843, 0.6052], ["S", "8e", 0.2897, 0.0763, 0.6024], ["S", "8e", 0.4647, 0.0863, 0.1049]]}}, "values": {"volume_Å3_per_atom": 22.39, "density_g_per_cm3": 5.13, "formation_energy_eV_per_atom": -1.673, "cohesive_energy_eV_per_atom": 5.1, "band_gap_eV": 0.33, "least_direct_gap_eV": 0.33, "formation_energy_with_spin_orbit_eV_per_atom": -1.671, "band_gap_with_spin_orbit_eV": 0.34, "magnetic_order": "antiferromagnetic", "net_spin_moment_μB_per_formula_unit": 0.0, "largest_atomic_spin_moment_μB": 3.17}, "measured": ["Measured at an unlisted temperature: a = 15.066 Å, b = 7.590 Å and c = 13.341 Å (Zhao et al., Inorganic Chemistry, 2009; COD 4303798). The relaxed volume is 0.2% smaller. In the measured cell, the relaxed fractional coordinates put every atom within 0.03 Å of its measured place."], "notes_on_the_results": {"notes": ["Relaxed La₄FeSb₂S₁₀: space group Pbcm, 68 atoms in the primitive cell, 22.39 Å³ per atom, 5.13 g/cm³", "Neighbours: La1 and La2 have 10 S at 3.07 to 3.32 Å. La3 has 8 S at 2.90 to 3.06 Å and 3 Sb (1 at 3.46, 1 at 3.56 and 1 at 3.63 Å). La4 has 8 S at 2.92 to 3.07 Å and 1 Sb at 3.40 Å. Fe has 4 S (2 at 2.27 and 2 at 2.29 Å) [FeS₄ tetrahedron]. Sb1 has 6 S (3 at 2.46 to 2.54 and 3 at 2.95 to 3.24 Å) and 1 La at 3.46 Å [2 more S at 3.48 Å]. Sb2 has 6 S (4 at 2.47 to 2.78 and 2 at 3.33 Å) and 1 La at 3.40 Å [2 more S at 3.48 Å]. S1 has 3 Sb (1 at 2.54, 1 at 2.78 and 1 at 2.95 Å) and 3 La (1 at 3.06 and 2 at 3.32 Å). S2 has 1 Sb at 2.58 Å and 5 La at 2.96 to 3.32 Å. S3 has 1 Sb at 2.46 Å and 3 La (1 at 2.95, 1 at 3.09 and 1 at 3.17 Å). S4 has 2 Sb at 2.47 and 3.24 Å and 3 La (1 at 2.97, 1 at 3.11 and 1 at 3.18 Å). S5 has 1 Fe at 2.29 Å and 4 La at 2.90 to 3.13 Å. S6 has 1 Fe at 2.27 Å, 4 La at 2.92 to 3.21 Å and 1 Sb at 3.33 Å. The shortest La–Fe distance is 3.57 Å, Sb–Sb 3.79 Å and Fe–Sb 3.92 Å.", "Formation energy: −1.673 eV per atom, from double hcp La (space group P6_3/mmc), ferromagnetic bcc Fe (space group Im-3m), rhombohedral Sb (space group R-3m) and orthorhombic S₈ (space group Fddd).", "Magnetism: antiferromagnetic, with no net moment. Spins are opposed in all of the Fe–Fe pairs at 5.31 Å and in none at 6.64 Å. The spins form alternating (010) layers, 3.8 Å apart. The moments within atomic spheres, whose radii are about 0.4 of each atom's shortest bond and so grow with it, are Fe ±3.17, S5 ±0.05, S6 ±0.06 μB.", "This is the lowest state found from 16 collinear starts. On the structure relaxed from parallel spins, rougher runs with fewer k-points give the states these energies in meV per Fe, by the share of Fe–Fe pairs that are opposed: all at 5.31 Å, none at 6.63 Å and none at 12.00 Å, −7.4; this order (all at 5.31 Å, none at 6.63 Å and all at 12.00 Å), −7.3; all at 5.31 Å, half at 6.63 Å and none at 12.00 Å, −3.1; all at 5.31 Å, half at 6.63 Å and all at 12.00 Å, −3.1; parallel, 0. With each relaxed and with the full k-points, this state lies 9.5 meV per Fe below parallel spins. The order that is lowest in the list has no final run to set against this one, so the pattern of the opposed spins is in doubt. The list leaves out further states, from −2.9 up. In the list, the state at 0 is a metal.", "Band gap (r²SCAN+rVV10): 0.33 eV, direct, at Γ.", "Band gap in r²SCAN+rVV10, with spin–orbit coupling: 0.34 eV, against 0.33 eV without it. The edges weren't searched for, so the gap with it may be narrower. That change is small, as is the mean one in the direct gaps, so these bands are taken not to be inverted by it.", "Spin moments in μB with the coupling (and without it, on the same k-mesh), given without their signs, and started from the ground state's own along c: Fe 3.16 (3.17). Orbital moments aren't counted.", "In r²SCAN+rVV10 the coupling raises the formation energy by 0.002 eV per atom, to −1.671."], "on_the_method": {"caveats": ["The order that is lowest in the list has no final run to set against this one, so the pattern of the opposed spins is in doubt."]}}, "run_times": {"this_calculation": ["The learned potential PET-OMat, first guess at the structure, which DFT may not use (68 atoms): 11 s on 4 vCPUs (AMD EPYC).", "r²SCAN+rVV10 single point, 21 runs: from 30 s (68 atoms, 24 k-points, light settings) to 5.4 min (136 atoms, 12 k-points, spin-polarised, light settings) on 16 vCPUs, summing to 57 min.", "r²SCAN+rVV10 relaxation, 2 runs (68 atoms, spin-polarised): 4.2 min (45 k-points, 9 steps) and 4.7 min (16 k-points, 7 steps) on 16 vCPUs.", "r²SCAN+rVV10 single point with band energies, 2 runs (68 atoms, 45 k-points, spin-polarised): 4.2 min (bands at 4 k-points) and 5.5 min (bands at 40 k-points) on 16 vCPUs (AMD EPYC).", "r²SCAN+rVV10+SOC single point with band energies (68 atoms, 8 k-points, bands at 11 k-points): 4.7 h on 16 vCPUs (AMD EPYC).", "Together these used 95 vCPU-hours."]}}